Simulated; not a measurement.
{"formula": "Sr2YCu3O6", "space_group": "P4/mmm", "property": "Bader charges", "method": {"name": "r²SCAN+U (U = 3 eV on Cu), with Bader's analysis of the density", "program": "our DFT code", "known_error": "In our tests on over 100 crystals, our DFT code's and VASP's mean charges of an element differed by 0.01 e in the median, and by about 0.3 e at most, in perchlorates, where our DFT code's match a calculation with all the electrons."}, "notes": ["Sites are numbered by element in the order of the structure's list, and are given only where an element's atoms differ by 0.05 e or more.", "A Bader charge is not an oxidation state: in a salt it's usually smaller, and in an alloy it also counts how the atoms share the space.", "Our own script averages the atoms' charges, and gives any maximum of the density on a bond between two like atoms of a non-metal or metalloid to those atoms.", "The remaining notes are on the crystal's structure and ground state.", "In our tests on ten oxides and oxychlorides of divalent Cu, the gap in r²SCAN with a U missed measured ones by 0.4 eV on average, and was from 1.0 too narrow to 0.4 too wide.", "r²SCAN+U can choose the wrong magnetic order, or give one to a crystal that really has none."], "structure": {"cell": {"a": 3.792, "c": 11.526}, "sites": [["Sr", "2g", 0, 0, 0.3007], ["Y", "1a", 0, 0, 0], ["Cu", "1d", 0.5, 0.5, 0.5], ["Cu", "2h", 0.5, 0.5, 0.1453], ["O", "2h", 0.5, 0.5, 0.3431], ["O", "4i", 0, 0.5, 0.1258]], "relaxed_in": "r²SCAN+U (U = 3 eV on Cu)", "starting_structure": "a calculated one from the Alexandria database"}, "values": {"mean_charges_e": {"Sr": 1.6, "Y": 2.23, "Cu": 0.86, "O": -1.33}, "charges_of_unlike_sites_e": {"Cu1": 0.35, "Cu2": 1.11}, "mean_basin_volumes_Å3": {"Sr": 17.7, "Y": 11.7, "Cu": 13.8, "O": 12.8}}, "ground_state": {"method": "r²SCAN+U", "program": "our DFT code", "energy_above_hull_meV_per_atom": 33, "magnetic_order": "antiferromagnetic"}, "run_times": {"this_property": ["Our DFT code, r²SCAN+U single point with Bader charges (24 atoms, 128 k-points, spin-polarised): 24 s on 16 vCPUs (AMD EPYC)."]}}